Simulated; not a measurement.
{"formula": "LaCuOS", "space_group": "P4/nmm", "property": "point defect", "of": {"defect": "S vacancy"}, "method": {"name": "HSE06 supercell at one k-point, with the atoms held where r²SCAN left them after a search in PBEsol, and corrected for its size", "program": "VASP 6.6.1, with our DFT code for the band gap and the permittivities, and pydefect 0.10.1 for the correction", "known_error": "Seven anion vacancies' levels were 0.5 eV from measured ones on average."}, "notes": ["Charges from +2 to −2 were calculated, in a supercell of 64 atoms whose images lie 11.3 Å apart. There, at one mean-value k-point, away from Γ, VASP relaxed twelve defect structures with PBEsol, and then, with r²SCAN, the best at each charge that the defect held. A relaxation stops, often at its first step in the second functional, once it is predicted to gain under 4 meV more in the first or 8 meV in the second, and that gain is counted. One that runs out of steps may have up to 50 meV left. The size correction (after Kumagai and Oba) uses a static permittivity of 17 to 23 by axis.", "Only the nearest neighbours are listed, so longer bonds may be left out.", "The remaining notes are on the crystal's structure and ground state.", "r²SCAN puts Cu's and Ag's filled d levels too high, so such a compound's gap is typically 0.6 to 1.1 eV too narrow, and can close."], "caution": "Some of these results are doubtful; see the notes after them.", "values": {"host_band_gap_eV": 2.89, "stable_charges": [2, 0, -2], "further_charges_may_be_stable": true, "transition_levels": [{"charges": "+2/0", "above_valence_band_eV": 0.7, "below_conduction_band_eV": 2.19}, {"charges": "0/-2", "above_valence_band_eV": 2.6, "below_conduction_band_eV": 0.3}]}, "structure": {"origin_choice": 2, "cell": {"a": 3.98, "c": 8.536}, "sites": [["La", "2c", 0.25, 0.25, 0.3515], ["Cu", "2a", 0.75, 0.25, 0], ["O", "2b", 0.75, 0.25, 0.5], ["S", "2c", 0.25, 0.25, 0.8419]], "relaxed_in": "r²SCAN", "starting_structure": "a measured one from the Crystallography Open Database"}, "ground_state": {"method": "r²SCAN", "program": "our DFT code", "energy_above_hull_meV_per_atom": 0, "magnetic_order": "none"}, "notes_on_the_results": {"notes": ["VASP then ran HSE06 on five of the defect's structures and on the perfect cell, with the atoms held. Those are the states that were stable in r²SCAN or might become so, and the hybrid hasn't tested any other charge. The valence-band top is the perfect cell's highest level, moved by r²SCAN's step from its k-point to the true top, and the gap of 2.9 eV is HSE06's by our DFT code.", "As the Fermi level rises through the gap, the defect's charge goes from +2 to 0, then −2. (+2/0) lies 0.70 eV above the valence-band top and 2.19 eV below the conduction-band bottom. It takes more than one electron at once, but there the charge +1 lies 0.08 eV higher, so near that a negative U isn't shown. (0/−2) lies 2.60 eV above the valence-band top and 0.30 eV below the conduction-band bottom. It takes more than one electron at once, but there the charge −1 lies 0.03 eV higher, so near that a negative U isn't shown.", "Counting from the valence-band top, the study from r²SCAN's energies, in the same gap, has (+2/0) at 0.68 eV; (0/−2) at 2.52 eV.", "At a charge of +2, its 4 nearest Cu (at first 2.40 Å away) move about 0.5 Å outwards. At a charge of 0, its 4 nearest Cu (at first 2.40 Å away) move by up to 0.5 Å inwards. At a charge of −2, one Cu atom nearby moves 1.2 Å towards the site, and then has 3 Cu at 2.34 to 2.41 Å, 1 S at 2.64 Å and 2 La at 3.12 Å, while one other Cu atom moves 1.1 Å towards the site.", "Much of the conduction-band bottom lies on La, whose 4f levels r²SCAN misplaces, so the defect's levels are less sure than usual. That near the conduction-band bottom, and at so high a charge, (0/−2) may not lie in the gap at all, given the error of the correction for the cell's size.", "HSE06 often makes so wide a gap too narrow, by a few tenths of an eV or, in the widest, by over 2 eV, so levels may lie further from one edge or both than is given, and one just inside the true gap may be missed."]}, "run_times": {"this_property": ["Our DFT code, r²SCAN single point (8 atoms, 64 k-points): 6 s on 4 vCPUs (AMD EPYC).", "Our DFT code, HSE06 single point (8 atoms, 64 k-points): 16 s on 16 vCPUs (AMD EPYC).", "Our DFT code, r²SCAN single point with band energies (8 atoms, 128 k-points, bands at 4 k-points): 6 s on 4 vCPUs (AMD EPYC).", "Our DFT code, r²SCAN DFPT Γ-point phonons, permittivity and Born charges with their ground state (8 atoms, 100 k-points, further k-points of its own for the field's response): 33 s on 16 vCPUs (AMD EPYC).", "pydefect, finite-size charge corrections, 17 runs: 2 to 3 s each on 4 vCPUs, summing to 39 s.", "Its runs, timed or not, include those on the perfect crystal, and the semilocal search for the defect's structures."]}}